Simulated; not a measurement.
{"formula": "Ba3LaInS6", "space_group": "R-3c", "property": "electronic permittivity and Born charges", "method": {"name": "HSE06 perturbation theory, with the ions held, on the structure from r²SCAN+rVV10", "program": "dft", "known_error": "In our tests of HSE06 on 19 crystals without moments, the electronic permittivity was typically 2% from the measured one, and at worst 35% too low."}, "notes": ["The indices and the reflectance, at normal incidence, hold well below the gap and above the vibrations, and the polarisability is by Clausius and Mossotti's relation. A single permittivity is a mean over directions, and the single index and the reflectance follow from the mean electronic permittivity. The principal indices are listed lowest first, and the birefringence is their spread.", "Tensors have x along a and y in the plane of a and b, and a Born tensor is that of the atom at its site's listed position, with a row for each direction of the field.", "The structure's stability wasn't tested in HSE06.", "The remaining notes are on the crystal's structure and ground state.", "The gap in r²SCAN+rVV10 is typically 20 to 30% too narrow, by our tests."], "structure": {"cell": {"a": 12.141, "c": 14.146}, "sites": [["Ba", "18e", 0.3788, 0, 0.25], ["La", "6a", 0, 0, 0.25], ["In", "6b", 0, 0, 0], ["S", "36f", 0.0274, 0.1869, 0.388]], "relaxed_in": "r²SCAN+rVV10", "starting_structure": "a guess, made by putting other elements into another crystal's structure, and relaxing or resizing it with learned potentials"}, "values": {"electronic_permittivity": 5.26, "refractive_index": 2.29, "principal_refractive_indices": [2.259, 2.259, 2.36], "birefringence": 0.102, "reflectance_below_the_gap": 0.154, "electronic_polarisability_Å3_per_formula_unit": 42.2, "electronic_permittivity_tensor": [[5.1, 0, 0], [0, 5.1, 0], [0, 0, 5.57]], "born_charges_e": [{"site": "Ba", "mean": 2.77, "tensor": [[2.79, 0, 0], [0, 3.05, 0.45], [0, 0.24, 2.47]]}, {"site": "La", "mean": 3.69, "tensor": [[2.65, 0, 0], [0, 2.65, 0], [0, 0, 5.77]]}, {"site": "In", "mean": 3.38, "tensor": [[3.12, 0.08, 0], [-0.08, 3.12, 0], [0, 0, 3.89]]}, {"site": "S", "mean": -2.56, "tensor": [[-2.17, 0.41, -0.07], [0.29, -2.67, 0.01], [-0.01, -0.13, -2.84]]}]}, "ground_state": {"method": "r²SCAN+rVV10", "program": "dft", "energy_above_hull_meV_per_atom": 0, "magnetic_order": "none"}, "run_times": {"this_property": ["HSE06 single point (22 atoms, 3×3×3 k-mesh): 43 s on 16 vCPUs (AMD EPYC).", "HSE06 DFPT permittivity and Born charges with their ground state (22 atoms, 3×3×3 k-mesh, further k-points of its own for the field's response): 2.3 min on 32 vCPUs (AMD EPYC).", "Together these used 84 vCPU-minutes."]}}